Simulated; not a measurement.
{"formula": "Ge3Si13", "space_group": "P1", "property": "point defect", "of": {"defect": "interstitial H"}, "method": {"name": "HSE06 supercell at one k-point, with the atoms held where r²SCAN left them after a search in PBEsol, and corrected for its size", "program": "VASP 6.6.1, with our DFT code for the band gap and the permittivities, and pydefect 0.10.1 for the correction", "known_error": "Hydrogen's levels were 0.09 eV from measured ones on average in eight semiconductors."}, "notes": ["Only its likeliest places were calculated, so a lower one may have been missed. Only the nearest neighbours are listed, so longer bonds may be left out."], "values": {"host_band_gap_eV": 1.1, "stable_charges": [1, -1], "transition_levels": [{"charges": "+1/-1", "above_valence_band_eV": 0.7, "below_conduction_band_eV": 0.41}]}, "structure": {"cell": {"a": 6.714, "b": 10.254, "c": 10.255, "alpha": 81.78, "beta": 70.9, "gamma": 83.74}, "sites": [["Ge", "1a", 0, 0, 0], ["Ge", "1a", 0.0008, 0.3736, 0.8759], ["Ge", "1a", 0.3724, 0.6059, 0.046], ["Ge", "1a", 0.5001, 0.8155, 0.062], ["Ge", "1a", 0.8728, 0.6735, 0.3581], ["Ge", "1a", 0.8739, 0.5506, 0.7305], ["Si", "1a", 0.0004, 0.2499, 0.2506], ["Si", "1a", -0.0003, 0.8787, 0.3754], ["Si", "1a", 0.0002, 0.755, 0.7478], ["Si", "1a", 0.0025, 0.498, 0.4966], ["Si", "1a", 0.3723, 0.8614, 0.2995], ["Si", "1a", 0.3725, 0.7369, 0.6708], ["Si", "1a", 0.3736, 0.1109, 0.5464], ["Si", "1a", 0.3746, 0.2329, 0.1717], ["Si", "1a", 0.3747, 0.4839, 0.4215], ["Si", "1a", 0.378, 0.9884, 0.9176], ["Si", "1a", 0.3794, 0.3597, 0.7941], ["Si", "1a", 0.4931, 0.6882, 0.4384], ["Si", "1a", 0.4962, 0.5636, 0.8082], ["Si", "1a", 0.499, 0.0631, 0.3134], ["Si", "1a", 0.5004, 0.1896, 0.9363], ["Si", "1a", 0.5008, 0.3127, 0.5613], ["Si", "1a", 0.5001, 0.4338, 0.1894], ["Si", "1a", 0.5002, 0.9393, 0.6854], ["Si", "1a", 0.8718, 0.1713, 0.857], ["Si", "1a", 0.8725, 0.0487, 0.2369], ["Si", "1a", 0.8722, 0.4203, 0.1126], ["Si", "1a", 0.8748, 0.2968, 0.4835], ["Si", "1a", 0.8739, 0.9249, 0.6084], ["Si", "1a", 0.8776, 0.7947, 0.982], ["Si", "1a", 0.9948, 0.6234, 0.1228], ["Si", "1a", 0.9994, 0.1264, 0.6239]], "relaxed_in": "r²SCAN", "starting_structure": "a calculated one from the Open Quantum Materials Database"}, "ground_state": {"method": "r²SCAN", "program": "our DFT code", "energy_above_hull_meV_per_atom": 5, "magnetic_order": "none"}, "notes_on_the_results": {"notes": ["Charges from +1 to −1 were calculated, in a supercell of 64 atoms whose images lie 10.3 Å apart. There, at one mean-value k-point, away from Γ, VASP relaxed 14 defect structures with PBEsol, and then, with r²SCAN, the best at each charge that the defect held. A relaxation stops, often at its first step in the second functional, once it is predicted to gain under 4 meV more in the first or 8 meV in the second, and that gain is counted. One that runs out of steps may have up to 50 meV left. The size correction (after Kumagai and Oba) uses a static permittivity of 12.2.", "VASP then ran HSE06 on three of the defect's structures and on the perfect cell, with the atoms held. Those are the states that were stable in r²SCAN or might become so, and the hybrid hasn't tested any other charge. The valence-band top is the perfect cell's highest level, moved by r²SCAN's step from its k-point to the true top, and the gap of 1.1 eV is HSE06's by our DFT code.", "As the Fermi level rises through the gap, the defect's charge goes from +1 to −1. (+1/−1) lies 0.70 eV above the valence-band top and 0.41 eV below the conduction-band bottom. It takes more than one electron at once (negative U), and there the charge 0 lies 0.15 eV higher.", "Counting from the valence-band top, the study from r²SCAN's energies, in the same gap, has (+1/−1) at 0.68 eV.", "At a charge of +1, it has 1 Si at 1.54 Å and 1 Ge at 1.66 Å. At a charge of −1, it has 1 Si at 1.62 Å.", "The remaining notes are on the crystal's structure and ground state.", "At its size, the gap in r²SCAN is typically 20 to 40% too narrow, by our tests, and can be under half the real one."]}, "run_times": {"this_property": ["Our DFT code, r²SCAN single point (32 atoms, 18 k-points): 2.0 min on 4 vCPUs (AMD EPYC 7R43).", "Our DFT code, HSE06 single point with band energies (32 atoms, 18 k-points, bands at 7 k-points): 9.7 min on 32 vCPUs (AMD EPYC).", "Our DFT code, r²SCAN single point with band energies (32 atoms, 40 k-points, bands at 4 k-points): 44 s on 4 vCPUs (AMD EPYC 9R45).", "Our DFT code, r²SCAN DFPT Γ-point phonons, permittivity and Born charges with their ground state (32 atoms, 40 k-points, 105-point k-mesh for the density and further k-points of its own for the field's response): 8.2 min on 16 vCPUs (AMD EPYC).", "pydefect, finite-size charge corrections, 16 runs: 2 to 4 s each on 4 vCPUs, summing to 38 s.", "Its runs, timed or not, include those on the perfect crystal, and the semilocal search for the defect's structures."]}}